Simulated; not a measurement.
{"formula": "CaLaAsSe", "space_group": "R3m", "property": "electronic permittivity and Born charges", "method": {"name": "HSE06 perturbation theory, with the ions held, on the structure from r²SCAN+rVV10", "program": "dft", "known_error": "In our tests of HSE06 on 19 crystals without moments, the electronic permittivity was typically 2% from the measured one, and at worst 35% too low."}, "notes": ["The indices and the reflectance, at normal incidence, hold well below the gap and above the vibrations, and the polarisability is by Clausius and Mossotti's relation. A single permittivity is a mean over directions, and the single index and the reflectance follow from the mean electronic permittivity. The principal indices are listed lowest first, and the birefringence is their spread.", "Tensors have x along a and y in the plane of a and b, and a Born tensor is that of the atom at its site's listed position, with a row for each direction of the field.", "The structure's stability wasn't tested in HSE06."], "caution": "Some of these results are doubtful; see the notes after them.", "structure": {"cell": {"a": 4.316, "c": 20.843}, "sites": [["Ca", "3a", 0, 0, 0], ["La", "3a", 0, 0, 0.4926], ["As", "3a", 0, 0, 0.7477], ["Se", "3a", 0, 0, 0.2493]], "relaxed_in": "r²SCAN+rVV10", "starting_structure": "a calculated one from the Alexandria database"}, "values": {"electronic_permittivity": 7.85, "refractive_index": 2.8, "principal_refractive_indices": [2.687, 2.858, 2.858], "birefringence": 0.171, "reflectance_below_the_gap": 0.225, "electronic_polarisability_Å3_per_formula_unit": 18.6, "electronic_permittivity_tensor": [[8.17, 0, 0], [0, 8.17, 0], [0, 0, 7.22]], "born_charges_e": [{"site": "Ca", "mean": 2.42, "tensor": [[2.25, 0, 0], [0, 2.25, 0], [0, 0, 2.76]]}, {"site": "La", "mean": 3.88, "tensor": [[4.33, 0, 0], [0, 4.33, 0], [0, 0, 2.99]]}, {"site": "As", "mean": -3.44, "tensor": [[-3.74, 0, 0], [0, -3.74, 0], [0, 0, -2.84]]}, {"site": "Se", "mean": -2.86, "tensor": [[-2.83, 0, 0], [0, -2.83, 0], [0, 0, -2.91]]}]}, "ground_state": {"method": "r²SCAN+rVV10", "program": "dft", "energy_above_hull_meV_per_atom": 67, "magnetic_order": "none"}, "notes_on_the_results": {"notes": ["Where the gap without exact exchange is narrow or closed, as it is here, HSE06's electronic permittivity can be far off.", "The remaining notes are on the crystal's structure and ground state.", "At its size, the gap in r²SCAN+rVV10 is typically 20 to 40% too narrow, by our tests, and can be under half the real one."]}, "run_times": {"this_property": ["HSE06 single point (4 atoms, 108 k-points): 23 s on 16 vCPUs (Intel Xeon).", "HSE06 DFPT permittivity and Born charges with their ground state (4 atoms, 108 k-points, further k-points of its own for the field's response): 86 s on 16 vCPUs (AMD EPYC).", "Together these used 29 vCPU-minutes."]}}